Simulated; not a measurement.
{"formula": "La4Si2O7S3", "space_group": "I4_1/amd", "property": "doping limits", "method": {"name": "r²SCAN supercells of the charged native defects, at one k-point, corrected for their size, and set against HSE06's band edges", "program": "VASP 6.6.1, with our DFT code for the band edges and the permittivity, and pydefect 0.10.1 for the correction", "known_error": "Where two crystals' limits differed by 0.75 eV or more, the one with the lower value had reached the higher measured carrier density in 26 of 26 p-type pairs, mostly against three oxides, and 36 of 47 n-type ones, and in wide gaps the limits can be too hopeful by 0.7 eV or more."}, "notes": ["The limits are from vacancies of La, Si, O and S; the vacancy of a whole Si₂O₇ ion; interstitial La, Si, O and S; the antisites O on La, O on Si, S on La, S on Si, La on O, La on S, Si on O, Si on La and Si on S. Net charges are in brackets, with any spin. With its electrons paired, each is taken at its usual charges, or, if it has none, at growing charges of both signs, up to one that is too great for it, and beyond 4 only as far as its ions' full charges lead. Unpaired electrons are tried where one of those states has a level for them. A listed state needn't be the defect's stable one anywhere in the gap, and at a high charge may include carriers that the host traps beside it. No molecular ion was calculated as an interstitial. The supercell has 64 atoms, and its images lie 11.2 Å apart. There, at one mean-value k-point, away from Γ, VASP relaxed 189 defect structures with PBEsol, and then, with r²SCAN, each defect's best at each charge that it held. A relaxation stops, often at its first step in the second functional, once it is predicted to gain under 4 meV more in the first or 8 meV in the second, and that gain is counted. One that runs out of steps may have up to 50 meV left. The size correction (after Kumagai and Oba) uses a static permittivity of 17.3 to 18.4 by axis.", "A limit is the Fermi level at which the first of these native defects costs nothing, and says nothing of whether a dopant dissolves or is shallow.", "Aligned by the mean electrostatic potential, HSE06's valence-band top lies 0.42 eV below r²SCAN's, and its conduction-band bottom 0.32 eV above r²SCAN's, whose gap is 3.01 eV with the supercell's settings. HSE06 can make a gap this wide too narrow, and both limits too hopeful. In our tests the limits were up to 0.7 eV too hopeful in main-group oxides and nitrides, and the gaps fell shortest in salts, while those of titanates and a tantalate were about right. The chemical potentials are bounded by the crystal's competing phases, calculated in our DFT code with r²SCAN at 0 K, and by O₂ at 1000 K and 1 bar, with free energies from CODATA and the NIST-JANAF tables. Any lower form of its own formula is ignored.", "The remaining notes are on the crystal's structure and ground state.", "The gap in r²SCAN is typically 20 to 30% too narrow, by our tests."], "structure": {"origin_choice": 2, "cell": {"a": 12.159, "c": 14.443}, "sites": [["La", "16g", 0.1709, 0.4209, 0.875], ["La", "16h", 0, 0.0124, 0.3424], ["Si", "16h", 0, 0.1266, 0.0977], ["O", "8e", 0, 0.25, 0.1435], ["O", "16h", 0, 0.0264, 0.1742], ["O", "32i", 0.1164, 0.11, 0.044], ["S", "4a", 0, 0.75, 0.125], ["S", "4b", 0, 0.25, 0.375], ["S", "16f", 0.3506, 0, 0]], "relaxed_in": "r²SCAN", "starting_structure": "a measured one from the Crystallography Open Database"}, "values": {"host_band_gap_eV": 3.74, "p_type_limit_above_valence_band_eV": null, "n_type_limit_below_conduction_band_eV": null, "growth_for_these_limits": "the best for each doping"}, "ground_state": {"method": "r²SCAN", "program": "our DFT code", "energy_above_hull_meV_per_atom": 0, "magnetic_order": "none"}, "notes_on_the_results": {"notes": ["p-type limit: not settled, since a calculation gave no energy for interstitial Si (4+), which might pin first. The structures that did settle put it at 0.55 eV or more, counted from the valence-band top into the gap. With the Fermi level at that value, the S vacancy (2+) costs nothing. This is with chemical potentials, counted from the elements at 0 K, of −6.58 eV for La, −4.76 eV for Si, −2.25 eV for O and 0.00 eV for S, in equilibrium with elemental S, solid La₂Si₂O₇ from the Materials Project and solid La₂O₂(SO₄) from the Materials Project.", "In that growth, with the Fermi level at the valence-band top, the formation energies, in the order in which the donors would pin it, are −1.10 eV for the S vacancy (2+), −0.13 eV for S on Si (2+), 0.10 eV for the O vacancy (2+), 1.70 eV for the Si₂O₇ vacancy (6+), 3.32 eV for Si on O (6+), 3.05 eV for La on S (5+), 3.40 eV for the Si₂O₇ vacancy (5+, spin 1/2), 3.64 eV for La on O (5+), 2.28 eV for interstitial La (3+), 4.26 eV for Si on O (5+, spin 1/2), 4.09 eV for Si on O (4+), 4.40 eV for La on S (4+, spin 1/2), 5.40 eV for La on O (4+, spin 1/2), 1.36 eV for S on La (+), 5.42 eV for La on O (3+), 5.73 eV for Si on O (3+, spin 1/2), 6.44 eV for La on S (3+, spin 1), 4.49 eV for interstitial La (2+, spin 1/2), 2.36 eV for the O vacancy (+, spin 1/2), 6.35 eV for La on O (2+, spin 1/2), 3.22 eV for Si on La (+), 6.49 eV for Si on O (2+), 7.72 eV for O on Si (2+), 8.48 eV for La on S (2+, spin 1/2), 8.08 eV for Si on O (+, spin 1/2), 9.54 eV for La on O (+) and 10.96 eV for La on S (+). Where a defect costs more at a greater charge, by these energies it never takes that charge with the Fermi level in the gap. For a lower form of La on O (5+) there is only a rough estimate from PBEsol, by which it would pin the Fermi level later. Around the S vacancy (2+), its 4 nearest La (at first 2.94 Å away) move about 0.2 Å outwards, its 12 nearest O (at first 3.29 to 3.43 Å away) move about 0.15 Å inwards, and its 4 nearest Si (at first 3.55 Å away) move about 0.1 Å inwards.", "n-type limit: not settled, since the atoms didn't settle around O on Si (4−), which might pin first. The structures that did settle put it at 0.44 eV or more, counted from the conduction-band bottom into the gap. With the Fermi level at that value, the La vacancy (3−) costs nothing. This is with chemical potentials, counted from the elements at 0 K, of −2.56 eV for La, 0.00 eV for Si, −4.75 eV for O and −2.68 eV for S, in equilibrium with elemental Si, solid La₂Si₂O₇ from the Materials Project and solid La₂O₂S from the Materials Project.", "In that growth, with the Fermi level at the conduction-band bottom, the formation energies, in the order in which the acceptors would pin it, are −1.32 eV for the La vacancy (3−), −0.76 eV for the Si vacancy (4−), −0.20 eV for interstitial O (2−), 0.07 eV for O on Si (6−), 0.08 eV for O on La (5−), 0.17 eV for Si on S (2−), 0.96 eV for S on La (5−), 0.63 eV for Si on O (2−), 1.86 eV for O on Si (5−, spin 1/2), 1.78 eV for S on La (4−, spin 1/2), 1.81 eV for O on La (4−, spin 1/2), 2.07 eV for S on La (3−), 1.64 eV for interstitial S (2−), 2.53 eV for O on La (3−), 1.32 eV for Si on S (−, spin 1/2), 5.35 eV for La on O (3−), 2.01 eV for Si on O (−, spin 1/2), 4.13 eV for S on La (2−, spin 1/2), 7.14 eV for La on S (3−), 7.38 eV for O on Si (3−, spin 1/2), 5.23 eV for O on La (2−, spin 1/2), 3.07 eV for interstitial S (−, spin 1/2), 6.82 eV for La on S (2−, spin 1/2), 4.94 eV for La on O (−), 10.89 eV for O on Si (2−), 6.13 eV for S on La (−), 6.75 eV for La on S (−), 8.18 eV for O on La (−) and 13.87 eV for O on Si (−, spin 1/2). Where a defect costs more at a greater charge, by these energies it never takes that charge with the Fermi level in the gap. For a lower form of O on Si (2−) there is only a rough estimate from PBEsol, by which it would pin the Fermi level later. Around the La vacancy (3−), its 3 nearest O (at first 2.44 to 2.56 Å away) move by 0.2 to 0.4 Å outwards, and its 3 nearest S (at first 2.92 Å away) move about 0.15 Å outwards.", "The Si₂O₇ vacancy (7+), O on La (+), O on Si (4+), O on Si (3+), O on Si (+), S on La (3+) and S on La (2+) are left out, since each doesn't hold that charge here, and takes electrons from the valence band or from distant atoms. The S vacancy (2−), the S vacancy (−), La on O (2−), Si on O (4−) and Si on O (3−) are left out, since each doesn't hold that charge here, and gives electrons to the conduction band or to distant atoms. Whether a defect holds a charge was tested only in PBEsol or r²SCAN, so a state that is left out might be held with the Fermi level between r²SCAN's band edge and HSE06's. One of the runs for each of S on La (3+), Si on O (6+), O on La (3−) and O on La (5−) gave no usable energy, so a cheaper form may have been missed."]}, "run_times": {"this_property": ["Our DFT code, r²SCAN single point (64 atoms, 2×2×2 k-mesh): 18 s on 4 vCPUs (AMD EPYC 9R45).", "Our DFT code, HSE06 single point with band energies (64 atoms, 2×2×2 k-mesh, bands at 1 k-point): 7.5 min on 32 vCPUs (Intel Xeon).", "Our DFT code, r²SCAN single point with band energies (64 atoms, 16 k-points, bands at 4 k-points): 15 s on 16 vCPUs (Intel Xeon).", "Our DFT code, r²SCAN DFPT Γ-point phonons, permittivity and Born charges with their ground state (64 atoms, 16 k-points, further k-points of its own for the field's response): 5.3 min on 16 vCPUs (AMD EPYC).", "pydefect, finite-size charge corrections, 243 runs: 1 to 3 s each on 4 vCPUs, summing to 9.1 min.", "Our DFT code, r²SCAN DFPT permittivity and Born charges with their ground state (64 atoms, 16 k-points, further k-points of its own for the field's response): 81 s on 16 vCPUs (AMD EPYC).", "Our DFT code, RPA@r²SCAN dielectric matrix at one q-point with its ground state (64 atoms, 1 k-point, 4,454 empty bands, 100 eV screening cutoff): 14 min on 16 vCPUs (Intel Xeon).", "Our DFT code, DD-RSH-CAM single point (64 atoms, 2×2×2 k-mesh): 6.0 min on 32 vCPUs (Intel Xeon).", "Our DFT code, DD-RSH-CAM's screened stand-in single point with band energies (64 atoms, 2×2×2 k-mesh, bands at 1 k-point): 9.5 min on 32 vCPUs (Intel Xeon).", "Its runs, timed or not, include those on the perfect crystal, and any on an element, but not those behind its hull of competing phases."]}}